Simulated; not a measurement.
{"formula": "HfRhGe2", "space_group": "Pbam", "property": "optical response and colour of a metal", "method": {"name": "r²SCAN", "program": "dft", "known_error": "In our tests on 21 metals, its reflectance near 633 nm missed the measured one by 4 percentage points in the median, but by 19 to 28 in copper, TiN and AuAl₂, and in an earlier test by 38 in VN."}, "notes": ["The spectrum is that of independent particles, without local fields or spin–orbit coupling. The free electrons' damping isn't calculated, but taken as 0.1 eV. The transitions between bands are smeared by 0.1 eV, and their lifetimes, which would smooth peaks and dips, are left out.", "A reflectance is a flat surface's at normal incidence, and the colour is that of its mirror reflection in daylight. They and ε are means over polarisations. The film is free-standing and has that mean ε, and the sunlight is AM1.5G. The sphere is far smaller than the wavelength, and a value for a range is a mean over photon energy.", "The lowest plasmon is taken as the first energy at which ε₁ rises through zero with an ε₂ under 2, or under 5 if that zero is sharp. The strongest peak of energy loss can lie far higher. Over 8 eV ε₁ often grazes zero, so the plasmon can be many eV wide, and another zero could have counted. Its energy hasn't been tested against measurement."], "values": {"unscreened_plasma_energy_of_free_electrons_eV": 2.14, "least_unscreened_plasma_energy_over_polarisations_eV": 1.84, "polarisation_of_plasmon_and_onset": "along c", "lowest_plasmon_eV": 19.19, "interband_onset_eV": null, "reflectance_percent": {"450 nm": 48, "550 nm": 48, "633 nm": 48, "650 nm": 47}, "permittivity_at_633_nm": {"ε1": 7.8, "ε2": 19}, "interband_ε2": {"0.5 eV": 70, "0.75 eV": 39, "1 eV": 35, "1.25 eV": 28, "1.5 eV": 21, "2 eV": 19, "3 eV": 16, "5 eV": 13}, "colour_CIELAB": {"L*": 75, "a*": 0, "b*": 0, "C*": 0}, "sunlight_absorbed_by_an_opaque_piece_percent": 47, "daylight_through_a_10_nm_film_percent": 24, "width_of_hyperbolic_range_eV": 0.0, "absorption_of_a_small_sphere_in_water_um2_per_um3": {"400 to 700 nm": 12, "700 to 1350 nm": 5.7}, "mean_interband_ε2_from_800_to_2500_nm": 36}, "structure": {"cell": {"a": 9.283, "b": 10.486, "c": 7.987}, "sites": [["Hf", "4g", 0.1631, 0.1819, 0], ["Hf", "8i", 0.1693, 0.4528, 0.2447], ["Rh", "4e", 0, 0, 0.2474], ["Rh", "8i", 0.0997, 0.7459, 0.2518], ["Ge", "4g", 0.0406, 0.6146, 0], ["Ge", "4g", 0.1338, 0.8997, 0], ["Ge", "4h", 0.044, 0.6122, 0.5], ["Ge", "4h", 0.1381, 0.9062, 0.5], ["Ge", "8i", 0.1548, 0.1831, 0.3483]], "relaxed_in": "r²SCAN", "starting_structure": "a measured one from the Crystallography Open Database"}, "ground_state": {"method": "r²SCAN", "program": "dft", "energy_above_hull_meV_per_atom": 48, "magnetic_order": "none"}, "notes_on_the_results": {"notes": ["The free electrons' plasma energy is 2.14 eV (2.1 along a, 1.8 along b and 2.4 along c). The plasmon is given for light polarised along c, where the crystal conducts best. That polarisation's ε₁ first rises through zero at 1.65 eV, but with an ε₂ of 15 that is too damped to count as a plasmon. The lowest zero that is sharp, or has little loss, is the plasmon at 19.19 eV.", "For light polarised along c, the ε₂ of the transitions between bands is already over 1 at 0.3 eV, the lowest energy that is looked at, so no onset is given. A clear window, in which it stays under 1 just above the plasmon, is looked for only where the plasmon lies under 5 eV.", "At 633 nm, depending on the polarisation, it reflects 51% along a, 46% along b and 45% along c, a contrast of 6 points.", "The absorption of a small sphere of it in water has no strong, clear peak between 0.5 and 5 eV, but rises to 38 μm² per μm³ by 5 eV. The sphere's plasmon needs ε₁ near −3.5 and a small ε₂.", "From 0.61 eV to 1.64 eV, ε₁ is negative for one polarisation and positive for another, and that is the widest of several such stretches. But to count as hyperbolic it has to be larger in size than ε₂ in both, and no such range is 0.05 eV wide. Within that stretch it comes nearest at 0.79 eV, where ε is 7.6 + 39i along a, 2.2 + 35i along b and −8.4 + 43i along c."]}, "run_times": {"this_property": ["r²SCAN single point with independent-particle optics (48 atoms, 72 k-points, 36-point k-mesh for the optics, 779 bands, k·p interpolation between the k-points): 11 min on 16 vCPUs (Intel Xeon)."]}}